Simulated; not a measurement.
{"material": "ZrO2 with La on 6.25% of the cation sites and compensating vacancies on 1.56% of the O sites, with the dopants filling adjacent cation planes in turn, normal to the polar phase's c axis, stress-free", "series": ["ZrO2 with 2 La on cation sites and 1 anion vacancy, in a cell of 32 formula units, stress-free: the dopants' arrangement changes", "ZrO2 with 2 X on cation sites and 1 anion vacancy, in a cell of 32 formula units, with the dopants filling adjacent cation planes in turn, normal to the polar phase's c axis, stress-free: the element X changes", "ZrO2 with 2n La on cation sites and n anion vacancies, in a cell of 32 formula units, with the dopants filling adjacent cation planes in turn, normal to the polar phase's c axis, stress-free: the number n changes"], "method": "Plane-wave PAW DFT in our DFT code, with static nuclei, in a neutral periodic cell of 32 formula units, Zr30La2O63. Structures were searched with the learned potential PET-MAD, which also proposed the steps, and relaxed on r²SCAN+rVV10's forces at the k-point (¼, ¼, ¼). Values in r²SCAN, PBEsol and LDA are each relaxed again in that functional, on its own lattice, and HSE06's are single points on the r²SCAN+rVV10 structures. Energies, gaps and charges are taken on four k-points that include Γ, after a search for lower electronic states, which also tries spin in the main method, and in the others if the gap is narrow. A gap is between the last filled and the first empty level there, a defect's included. The smooth cutoff is centred at 570 eV, or 510 eV in HSE06. The cell's edges are free and its angles held, but for the monoclinic phase's own. The polar phase's long axis is a, its polar and spacer layers alternate along b, and its polar axis is c. Space groups are those of the pure oxides. Each phase was tested for a plateau by relaxing its atoms further, towards 0.001 eV/Å, and then its cell if they moved, and any fall of over 0.5 meV per formula unit was kept. Coordinations are Hoppe's effective ones, with their weighted bond lengths. PET-MAD tried each compensating vacancy or guest anion on each site in turn, separately in each stress-free phase. The search for the tetragonal phase leans against forms in which Hf and Zr lose their eighth bond, and of two searches for a sevenfold phase, one that keeps it whole is preferred to one that half collapses. Two cells' levels are lined up by the mean electrostatic potential at their O atoms. There is no vibrational, surface or interface energy.", "known_errors": ["The checks against measurements give mean differences, for r²SCAN+rVV10 unless another method is named. Our marks were set beforehand. A value's is in brackets, and changes between compositions or stresses have to be within 50% of their size, with 80% going the right way.", "The polar phase's lattice constants, against measured ones of HfO2 with Ce, Y or Zr and of ZrO2: 0.6% off on 16 values (mark 1%). This met our marks.", "The HSE06 gap, against a film of Hf0.5Zr0.5O2: 6% too high on 1 value (mark 10%). This met our marks.", "The tetragonal phase's energy over the monoclinic's at 0 K, against the heats of that change in hot HfO2 and ZrO2: 28% too high on 2 values (mark 30%); the change is 98% off. This missed our marks.", "Whether the dopants with which one lab found a high remanent polarisation (Y, La, Sr, Ba, Nd, Sm and Er) favour polar over monoclinic HfO2, at 6.25%, more than those with a low one (Al, Ga, In, Mg, Co and Ni): 42 of 42 pairs go the right way. This met our marks. The order within either group wasn't tested.", "Which way HfO2's phases move with more Y, Sr, Ba, Mg or Ce, against experiment: 5 of 6 go the right way. This met our marks. The wrong one is Mg's.", "Other dopants weren't checked, nor the effects of vacancies or strain.", "VASP's r²SCAN+rVV10 differs by 6% on 23 energies (of 36 meV per formula unit on average).", "In undoped crystals, on 33 energies (of 47 meV per formula unit on average), the differences from the RPA are 6% for r²SCAN+rVV10, 33% for r²SCAN, 13% for PBEsol, 35% for LDA and 50% for HSE06.", "A doped cell's stress-free phases are searched twice, the second time harder. So a lower form may remain.", "Another quasi-random arrangement of the dopants changed 84 energies between phases by 24% on average, and 28 meV per formula unit at most."], "energy_over_the_polar_phase_meV_per_formula_unit": {"monoclinic (P2₁/c)": {"r²SCAN+rVV10": -6.0, "r²SCAN": -21.9, "PBEsol": -24.7, "LDA": -11.1, "HSE06": -33.9, "methods_agree_on_the_sign": "yes"}, "antipolar orthorhombic (Pbca)": {"r²SCAN+rVV10": -12.2, "r²SCAN": -8.1, "PBEsol": -9.8, "LDA": -12.4, "HSE06": -5.1, "methods_agree_on_the_sign": "yes"}, "tetragonal (P4₂/nmc)": {"r²SCAN+rVV10": -1.7, "r²SCAN": 2.9, "PBEsol": -3.8, "LDA": -21.6, "HSE06": 1.7, "methods_agree_on_the_sign": "no"}}, "lowest_of_these": {"r²SCAN+rVV10": "antipolar", "r²SCAN": "monoclinic", "PBEsol": "monoclinic", "LDA": "tetragonal", "HSE06": "monoclinic"}, "changes": {"from": "ZrO2 with La on 6.25% of the cation sites and compensating vacancies on 1.56% of the O sites, stress-free", "the polar phase's own energy, in meV per formula unit": {"r²SCAN+rVV10": 1.3, "r²SCAN": 1.7, "PBEsol": 1.1, "LDA": 0.2, "HSE06": 2.0, "methods_agree_on_the_sign": "too close to tell"}, "the monoclinic (P2₁/c) phase's energy over the polar phase's, in meV per formula unit": {"r²SCAN+rVV10": 3.7, "r²SCAN": 1.7, "PBEsol": 1.8, "LDA": 2.6, "HSE06": -0.3, "methods_agree_on_the_sign": "too close to tell"}, "the antipolar orthorhombic (Pbca) phase's energy over the polar phase's, in meV per formula unit": {"r²SCAN+rVV10": -6.1, "r²SCAN": -5.7, "PBEsol": -5.8, "LDA": -6.3, "HSE06": -5.2, "methods_agree_on_the_sign": "yes"}, "the tetragonal (P4₂/nmc) phase's energy over the polar phase's, in meV per formula unit": {"r²SCAN+rVV10": -2.0, "r²SCAN": -1.2, "PBEsol": -3.4, "LDA": -5.6, "HSE06": -2.4, "methods_agree_on_the_sign": "too close to tell"}, "the polar phase's gap, in eV": {"r²SCAN+rVV10": 0.09, "r²SCAN": 0.12, "PBEsol": 0.11, "LDA": 0.1, "HSE06": 0.12, "methods_agree_on_the_sign": "yes"}, "the polar phase's last filled and first empty levels, in eV": {"HSE06": [0.01, 0.13]}}, "phases": {"polar orthorhombic (Pca2₁)": {"search": "PET-MAD relaxed 91 starts, of which 91 kept this phase, and r²SCAN+rVV10 refined 14.", "r²SCAN+rVV10": {"a_b_c_A": [5.285, 5.101, 5.123], "volume_per_cation_site_A3": 34.53, "by_element": {"La": {"coordination": 6.4, "bond_A": 2.389, "bader_charge_e": 2.13}, "Zr": {"coordination": 6.6, "bond_A": 2.145, "bader_charge_e": 2.69}, "O": {"coordination": 3.3, "bond_A": 2.15, "bader_charge_e": -1.35}}, "mean_anion_shifts_from_fluorite_A": {"tetragonal_along_a": 0.34, "polar_along_c": 0.306, "antipolar_along_c": 0.299}, "rms_shift_from_the_pure_phase_A": 0.16}, "r²SCAN": {"a_b_c_A": [5.3, 5.115, 5.139]}, "PBEsol": {"a_b_c_A": [5.268, 5.092, 5.112]}, "LDA": {"a_b_c_A": [5.224, 5.057, 5.071]}, "gap_eV": {"r²SCAN+rVV10": 3.93, "r²SCAN": 4.0, "PBEsol": 3.51, "LDA": 3.48, "HSE06": 5.03}, "lowest_sites_found": [{"what": "anion vacancy", "bonded_sites": ["La", "La", "Zr"], "nearest_dopant_A": 2.0}]}, "monoclinic (P2₁/c)": {"search": "PET-MAD relaxed 91 starts, of which 91 kept this phase, and r²SCAN+rVV10 refined 10.", "r²SCAN+rVV10": {"a_b_c_A": [5.311, 5.17, 5.26], "angles_deg": [90.0, 90.0, 99.2], "volume_per_cation_site_A3": 35.64, "by_element": {"La": {"coordination": 5.8, "bond_A": 2.328, "bader_charge_e": 2.1}, "Zr": {"coordination": 6.7, "bond_A": 2.145, "bader_charge_e": 2.68}, "O": {"coordination": 3.4, "bond_A": 2.151, "bader_charge_e": -1.34}}}, "r²SCAN": {"a_b_c_A": [5.359, 5.198, 5.255], "angles_deg": [90.0, 90.0, 99.5]}, "PBEsol": {"a_b_c_A": [5.322, 5.172, 5.239], "angles_deg": [90.0, 90.0, 99.7]}, "LDA": {"a_b_c_A": [5.258, 5.126, 5.21], "angles_deg": [90.0, 90.0, 99.6]}, "gap_eV": {"r²SCAN+rVV10": 3.91, "r²SCAN": 4.0, "PBEsol": 3.53, "LDA": 3.46, "HSE06": 4.96}, "last_filled_and_first_empty_levels'_shifts_from_the_polar_phase_eV": {"HSE06": [-0.02, -0.09]}, "lowest_sites_found": [{"what": "anion vacancy", "bonded_sites": ["La", "La", "Zr"], "nearest_dopant_A": 2.1}]}, "antipolar orthorhombic (Pbca)": {"search": "PET-MAD relaxed 91 starts, of which 91 kept this phase, and r²SCAN+rVV10 refined 10.", "r²SCAN+rVV10": {"a_b_c_A": [5.281, 5.067, 5.119], "volume_per_cation_site_A3": 34.25, "by_element": {"La": {"coordination": 6.1, "bond_A": 2.365, "bader_charge_e": 2.11}, "Zr": {"coordination": 6.8, "bond_A": 2.15, "bader_charge_e": 2.69}, "O": {"coordination": 3.4, "bond_A": 2.154, "bader_charge_e": -1.35}}}, "r²SCAN": {"a_b_c_A": [5.291, 5.08, 5.135]}, "PBEsol": {"a_b_c_A": [5.267, 5.057, 5.108]}, "LDA": {"a_b_c_A": [5.228, 5.022, 5.065]}, "gap_eV": {"r²SCAN+rVV10": 3.75, "r²SCAN": 3.8, "PBEsol": 3.35, "LDA": 3.31, "HSE06": 4.83}, "last_filled_and_first_empty_levels'_shifts_from_the_polar_phase_eV": {"HSE06": [-0.08, -0.28]}, "lowest_sites_found": [{"what": "anion vacancy", "bonded_sites": ["La", "La", "Zr"], "nearest_dopant_A": 2.0}]}, "tetragonal (P4₂/nmc)": {"search": "PET-MAD relaxed 91 starts, of which 91 kept this phase, and r²SCAN+rVV10 refined 15.", "r²SCAN+rVV10": {"a_b_c_A": [5.206, 5.123, 5.119], "volume_per_cation_site_A3": 34.13, "by_element": {"La": {"coordination": 7.6, "bond_A": 2.423, "bader_charge_e": 2.14}, "Zr": {"coordination": 6.7, "bond_A": 2.157, "bader_charge_e": 2.69}, "O": {"coordination": 3.4, "bond_A": 2.166, "bader_charge_e": -1.35}}, "rms_shift_from_the_pure_phase_A": 0.17, "share_of_Hf_and_Zr_with_eight_bonds_of_those_that_vacancies_allow": 0.91}, "r²SCAN": {"a_b_c_A": [5.233, 5.133, 5.13]}, "PBEsol": {"a_b_c_A": [5.18, 5.111, 5.106]}, "LDA": {"a_b_c_A": [5.111, 5.078, 5.068]}, "gap_eV": {"r²SCAN+rVV10": 4.42, "r²SCAN": 4.43, "PBEsol": 3.88, "LDA": 3.87, "HSE06": 5.54}, "last_filled_and_first_empty_levels'_shifts_from_the_polar_phase_eV": {"HSE06": [-0.06, 0.45]}, "lowest_sites_found": [{"what": "anion vacancy", "bonded_sites": ["Zr", "Zr", "Zr", "Zr"], "nearest_dopant_A": 4.2}]}, "non-polar orthorhombic (Pbcn)": {"search": "PET-MAD relaxed 171 starts, of which 33 kept this phase, and r²SCAN+rVV10 refined 5.", "not_found": "In r²SCAN+rVV10 it relaxed to a structure nearer to the tetragonal phase. It ended 0.17 Å rms from the pure tetragonal phase, with 0 atoms over 0.7 Å from its sites, and 10% of the way to the polar phase. That end lies at +35.7 meV per formula unit from the polar phase."}}, "r²SCAN+rVV10_structure_of_the_polar_phase": {"cell_A": [[10.57, 0.0, 0.0], [0.0, 10.202, 0.0], [0.0, 0.0, 10.245]], "fractional_positions": {"La": "0.0011 0.9953 0.9974; 0.7517 0.7502 0.9971", "Zr": "0.0181 0.0078 0.5020; 0.9867 0.2428 0.2508; 0.9865 0.2455 0.7523; 0.0148 0.5109 0.0010; 0.0181 0.5044 0.4998; 0.9885 0.7378 0.2572; 0.9954 0.7306 0.7389; 0.2355 0.0094 0.2511; 0.2366 0.0104 0.7481; 0.2619 0.2412 0.9992; 0.2656 0.2396 0.4982; 0.2354 0.5077 0.2494; 0.2383 0.5064 0.7522; 0.2700 0.7427 0.0018; 0.2706 0.7433 0.5002; 0.5139 0.0160 0.0017; 0.5199 0.0077 0.5025; 0.4835 0.2411 0.2513; 0.4833 0.2444 0.7466; 0.5104 0.5050 0.0006; 0.5165 0.5057 0.5005; 0.4840 0.7413 0.2486; 0.4856 0.7416 0.7475; 0.7343 0.0134 0.2503; 0.7345 0.0212 0.7611; 0.7616 0.2485 0.0049; 0.7672 0.2407 0.5010; 0.7328 0.5057 0.2482; 0.7374 0.5085 0.7511; 0.7605 0.7333 0.4874", "O": "0.1343 0.1446 0.1279; 0.1177 0.1428 0.3755; 0.1345 0.1446 0.6232; 0.1224 0.1511 0.8696; 0.0689 0.4100 0.1820; 0.1831 0.4070 0.4295; 0.0654 0.4156 0.6817; 0.1841 0.4139 0.9305; 0.1374 0.6456 0.1271; 0.1177 0.6410 0.3792; 0.1427 0.6400 0.6241; 0.1144 0.6524 0.8783; 0.0793 0.9006 0.1950; 0.1876 0.9099 0.4339; 0.0742 0.9073 0.6791; 0.1928 0.9032 0.9210; 0.3824 0.1085 0.1271; 0.3681 0.1052 0.3777; 0.3864 0.1061 0.6259; 0.3665 0.1070 0.8763; 0.3180 0.3419 0.1788; 0.4330 0.3413 0.4303; 0.3150 0.3419 0.6766; 0.4284 0.3438 0.9243; 0.3821 0.6048 0.1257; 0.3670 0.6072 0.3754; 0.3891 0.6058 0.6257; 0.3620 0.6114 0.8751; 0.3251 0.8442 0.1772; 0.4385 0.8404 0.4305; 0.3259 0.8442 0.6766; 0.4495 0.8394 0.9312; 0.6281 0.1492 0.1289; 0.6164 0.1415 0.3774; 0.6339 0.1467 0.6250; 0.6105 0.1583 0.8737; 0.5674 0.4032 0.1768; 0.6832 0.4070 0.4273; 0.5689 0.4097 0.6769; 0.6859 0.4154 0.9324; 0.6228 0.6342 0.1328; 0.6167 0.6425 0.3763; 0.6410 0.6463 0.6247; 0.6045 0.6299 0.8664; 0.5754 0.9046 0.1787; 0.6872 0.9087 0.4328; 0.5848 0.9047 0.6831; 0.6951 0.9571 0.9517; 0.8750 0.1182 0.1334; 0.8680 0.1056 0.3797; 0.8853 0.1034 0.6290; 0.8593 0.1322 0.8711; 0.8200 0.3469 0.1807; 0.9350 0.3399 0.4306; 0.8197 0.3456 0.6747; 0.9359 0.3449 0.9332; 0.8894 0.6084 0.1293; 0.8653 0.6030 0.3735; 0.8835 0.6184 0.6188; 0.8794 0.6010 0.8666; 0.8364 0.8547 0.1918; 0.9337 0.8343 0.4510; 0.8521 0.8569 0.7871"}}, "run_times": ["one phase's search with PET-MAD, and its r²SCAN+rVV10 relaxations in our DFT code, 10 runs (95 atoms): 612 to 2,820 s each on 8 vCPUs (AMD EPYC, Intel Xeon).", "tighter r²SCAN+rVV10 relaxations of the phases in our DFT code, 4 runs (95 atoms): 149 to 153 s each on 8 vCPUs (Intel Xeon).", "r²SCAN+rVV10 single points in our DFT code, with a search for lower electronic states and Bader charges (95 atoms): 4,464 s on 8 vCPUs (Intel Xeon).", "the phases, bands and saddle relaxed again in r²SCAN, in our DFT code, with steps from PET-MAD (95 atoms): 1,783 s on 8 vCPUs (Intel Xeon).", "tighter r²SCAN relaxations of the phases in our DFT code (95 atoms): 607 s on 8 vCPUs (Intel Xeon).", "r²SCAN single points in our DFT code, with a search for lower electronic states (95 atoms): 983 s on 8 vCPUs (Intel Xeon).", "the phases, bands and saddle relaxed again in PBEsol, in our DFT code, with steps from PET-MAD (95 atoms): 1,407 s on 8 vCPUs (Intel Xeon).", "tighter PBEsol relaxations of the phases in our DFT code (95 atoms): 235 s on 8 vCPUs (Intel Xeon).", "PBEsol single points in our DFT code, with a search for lower electronic states (95 atoms): 170 s on 8 vCPUs (Intel Xeon).", "the phases, bands and saddle relaxed again in LDA, in our DFT code, with steps from PET-MAD (95 atoms): 5,327 s on 8 vCPUs (Intel Xeon).", "tighter LDA relaxations of the phases in our DFT code (95 atoms): 254 s on 8 vCPUs (Intel Xeon).", "LDA single points in our DFT code, with a search for lower electronic states (95 atoms): 165 s on 8 vCPUs (Intel Xeon).", "HSE06 single points in our DFT code, with a search for lower electronic states (95 atoms): 1,591 s on 16 vCPUs (AMD EPYC).", "HSE06 single points in our DFT code, with a search for lower electronic states, 2 runs (95 atoms): 13 s each on one H100."]}